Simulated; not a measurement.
{"formula": "Ta6FeRu", "space_group": "I4/mmm", "property": "orbital make-up of the electronic states", "method": {"name": "r²SCAN, with Löwdin's projections of the states", "program": "our DFT code", "known_error": "In our tests on 61 crystals, our DFT code and VASP agreed within 0.05 eV on a centre and 1 point on a share nine times in ten, but another choice of orbitals often changes a share by 10 to 60% of itself, and typically moves a centre by 0.1 eV, or by 0.3 for an early metal's d and 0.7 for a metal's p."}, "notes": ["Our DFT code projects the states on free atoms' orbitals, made orthogonal by Löwdin's method, and our own script averages over energy, so counts and shares are approximate.", "A shell's centre is the mean energy of the middle 80% of its filled states, over all its element's atoms, and its marks are the means around their 10% and 90% points. Its count includes its share of the bonds, so a formally empty shell has one too.", "Energies are from the Fermi level, and states are counted down to −12 eV, or −17 for Ta 5d. A shell may have gaps between its marks, so its centre is a mean and needn't be a level. Weight in a distant band can pull a mark far out, and the centre too.", "Densities of states are of both spins, and are converged to about 5%, except beside narrow peaks and in dips. Those at the Fermi level are averaged over about 0.1 eV, so beside a steep edge they take in its tail.", "The rest of the states lies in shells that aren't named, such as most elements' outer s, or in no orbital, as between the atoms. Most metals' empty p shells aren't projected on, so their neighbours' counts and shares take in part of that weight.", "These states are calculated without spin–orbit coupling, which would split Ta 5d.", "The remaining notes are on the crystal's structure and ground state.", "r²SCAN puts the magnetic metals Cr, Fe and Co too low in energy beside many of their compounds, so one that has been made can seem unstable, most of all where that element is among its competing phases.", "r²SCAN can give a metal moments that are too large, or that the real one lacks, and can choose the wrong order."], "values": {"filled_shells": {"Ta 5d": {"electrons_per_atom": 4.0, "centre_eV": -2.32, "lower_mark_eV": -4.5, "upper_mark_eV": -0.6}, "Fe 3d": {"electrons_per_atom": 6.8, "centre_eV": -2.16, "lower_mark_eV": -3.9, "upper_mark_eV": -0.8}, "Ru 4d": {"electrons_per_atom": 7.3, "centre_eV": -3.28, "lower_mark_eV": -4.7, "upper_mark_eV": -1.5}}, "states_at_the_fermi_level_per_eV_per_atom": 0.46, "mean_states_per_eV_per_atom_in_ranges_from_the_fermi_level": {"−1.5 to 0 eV": 1.02, "−0.3 to 0 eV": 0.48, "0 to 0.3 eV": 0.54, "0 to 1.5 eV": 0.78}, "shares_at_the_fermi_level_percent": {"Ta 5d": 67, "Fe 3d": 9, "Ru 4d": 6, "the rest": 18}, "states_at_the_fermi_level_per_eV_per_atom_of_its_element": {"Ta 5d": 0.41, "Fe 3d": 0.33, "Ru 4d": 0.24}}, "structure": {"cell": {"a": 4.512, "c": 13.041}, "sites": [["Ta", "4e", 0, 0, 0.2491], ["Ta", "8g", 0, 0.5, 0.1188], ["Fe", "2a", 0, 0, 0], ["Ru", "2b", 0, 0, 0.5]], "relaxed_in": "r²SCAN", "starting_structure": "a calculated one from the Alexandria database"}, "ground_state": {"method": "r²SCAN", "program": "our DFT code", "energy_above_hull_meV_per_atom": 38, "magnetic_order": "antiferromagnetic"}, "notes_on_the_results": {"notes": ["Within 1.5 eV of the Fermi level the density of states, per eV and atom and averaged over about 0.1 eV, is highest (1.35) at −1.05 eV. Within 1.5 eV of the Fermi level it is lowest (0.46) at the Fermi level."]}, "run_times": {"this_property": ["Our DFT code, r²SCAN single point with density of states (16 atoms, 192 k-points, 1,125-point k-mesh for the density of states, spin-polarised): 50 s on 16 vCPUs (AMD EPYC)."]}}